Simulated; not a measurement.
{"formula": "SrGe4O9", "space_group": "P321", "property": "Seebeck coefficient against doping and temperature", "of": {"carriers": "electrons"}, "method": {"name": "Boltzmann equation at a constant relaxation time, on HSE06's bands with spin–orbit coupling, as our own script fitted them to its levels and r²SCAN's", "program": "The DFT code and BoltzTraP2 26.3.1"}, "notes": ["BoltzTraP2 interpolated the bands from 59 k-points that symmetry leaves distinct, and misses further points near the edges by about 4 meV.", "Each mass is that of one parabolic band with as many electrons and the same conductivity or Seebeck coefficient.", "The values without an axis are for grains of all orientations side by side.", "While one sign of carrier conducts, the coefficient depends on how the relaxation time changes with energy, and not on its length. The second set of values has scattering in proportion to the density of states, which in doped crystals missed measurements by more, nearly always falling short, and sometimes had the wrong sign.", "The highest power factor is sought among the dopings of 10¹⁷ to 10²¹ per cm³ that give the coefficient the carriers' own sign, and leave the Fermi level within 0.5 eV of the gap.", "Doping only moves the Fermi level in the static crystal's bands, which is crude at 10²¹ per cm³. Phonon drag and polarons are left out, and whether the crystal can be so doped or so heated isn't calculated.", "The remaining notes are on the crystal's structure and ground state.", "The gap in r²SCAN is typically 20 to 30% too narrow, by our tests."], "caution": "Some of these results are doubtful; see the notes after them.", "structure": {"cell": {"a": 11.376, "c": 4.77}, "sites": [["Sr", "3e", 0.3273, 0, 0], ["Ge", "1a", 0, 0, 0], ["Ge", "2d", "1/3", "2/3", 0.1077], ["Ge", "3f", 0.8204, 0, 0.5], ["Ge", "6g", 0.1499, 0.659, 0.6008], ["O", "3f", 0.5111, 0, 0.5], ["O", "6g", 0.0608, 0.1545, 0.237], ["O", "6g", 0.1101, 0.785, 0.7057], ["O", "6g", 0.1799, 0.5776, 0.8787], ["O", "6g", 0.2499, 0.5106, 0.3287]], "relaxed_in": "r²SCAN", "starting_structure": "a measured one from the Crystallography Open Database"}, "values": {"net_doping_per_cm3": [1e+18, 1e+19, 1e+20, 1e+21], "seebeck_coefficient_microvolt_per_K": {"300 K": [-369, -182, -52, null], "600 K": [-459, -265, -100, null], "900 K": [-513, -317, -140, null]}, "seebeck_coefficient_with_scattering_by_density_of_states_microvolt_per_K": {"300 K": [-320, -141, -30, null], "600 K": [-410, -218, -64, null], "900 K": [-462, -267, -97, null]}, "seebeck_coefficient_by_axis_microvolt_per_K": {"a": {"300 K": [-369, -182, -51, null], "600 K": [-459, -264, -100, null], "900 K": [-512, -316, -139, null]}, "c": {"300 K": [-369, -182, -53, null], "600 K": [-459, -265, -102, null], "900 K": [-514, -318, -141, null]}}, "conductivity_over_relaxation_time_1e18_per_ohm_m_s": {"300 K": [0.073, 0.72, 6.8, null], "600 K": [0.071, 0.7, 6.6, null], "900 K": [0.068, 0.68, 6.5, null]}, "conductivity_over_relaxation_time_by_axis_1e18_per_ohm_m_s": {"a": {"300 K": [0.071, 0.71, 6.6, null], "600 K": [0.069, 0.69, 6.5, null], "900 K": [0.067, 0.66, 6.3, null]}, "c": {"300 K": [0.076, 0.75, 7.1, null], "600 K": [0.074, 0.73, 7.0, null], "900 K": [0.072, 0.71, 6.9, null]}}, "fermi_level_above_the_conduction_band_bottom_eV": {"300 K": [-0.04, 0.03, 0.2, null], "600 K": [-0.15, -0.02, 0.19, null], "900 K": [-0.27, -0.08, 0.16, null]}, "conductivity_mass_in_electron_masses": {"300 K": [0.39, 0.39, 0.41, null], "600 K": [0.4, 0.4, 0.42, null], "900 K": [0.41, 0.41, 0.43, null]}, "seebeck_mass_in_electron_masses": {"300 K": [0.38, 0.38, 0.38, null], "600 K": [0.38, 0.38, 0.39, null], "900 K": [0.39, 0.39, 0.4, null]}, "highest_power_factor_over_relaxation_time_1e10_W_per_m_K2_s": {"300 K": 2.6, "600 K": 7.0, "900 K": 13}, "doping_at_that_power_factor_per_cm3": {"300 K": 2e+19, "600 K": 5e+19, "900 K": 1e+20}, "seebeck_coefficient_at_that_power_factor_microvolt_per_K": {"300 K": -129, "600 K": -137, "900 K": -128}, "gap_of_these_bands_eV": 5.21}, "ground_state": {"method": "r²SCAN", "program": "dft", "energy_above_hull_meV_per_atom": 0, "magnetic_order": "none"}, "notes_on_the_results": {"notes": ["The bands are r²SCAN's, corrected by a fit to HSE06's own levels at 36 k-points. Near the edges the fit misses a point that is left out of it by about 3 meV, on average.", "The bands have a gap of 5.21 eV, against a gap of 4.05 eV in r²SCAN with spin–orbit coupling.", "Within 0.3 eV of their bottom, the conduction bands have minima at Γ (one valley). Near the valence band's top the fit misses one of HSE06's own levels by 36 meV.", "A null Seebeck coefficient at one doping is where the Fermi level would lie over 0.5 eV beyond the gap, which wasn't calculated."], "on_the_method": {"known_error": "In our only tests with gaps over 1 eV in r²SCAN, on three oxides and TiCoSb, whose gaps reach 2.2 eV, it fell short of all 14 measured coefficients, typically by a third."}}, "run_times": {"this_property": ["r²SCAN+SOC single point with band energies, 5 runs (42 atoms, 20 k-points): from 72 s (bands at 6 k-points) to 2.8 min (bands at 31 k-points) on 16 vCPUs (AMD EPYC), summing to 9.0 min.", "Gaussian-process model of a hybrid's correction to the bands, 3 runs: 1 to 2 s each on 4 vCPUs (AMD EPYC), summing to 4 s.", "HSE06+SOC single point with band energies, 5 runs (42 atoms, 16 k-points, bands at 6 k-points, light settings): 37 to 43 min each on 8 vCPUs (AMD EPYC), summing to 3.4 h.", "BoltzTraP2, band interpolation and Boltzmann transport (42 atoms, 58 bands, 59 irreducible k-points): 10 s on 4 vCPUs (AMD EPYC).", "BoltzTraP2, band interpolation and search for valleys (42 atoms, 58 bands, 59 irreducible k-points): 4 s on 4 vCPUs (AMD EPYC).", "Together these used 29 vCPU-hours."]}}